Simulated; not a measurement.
{"formula": "La5Co2Cu", "space_group": "I4/mcm", "property": "magnetic ground state among collinear orders", "method": {"name": "r²SCAN", "program": "dft", "known_error": "On metals of V to Ni other than oxides and halides in our tests, it told rightly whether a magnet has a net moment or is an antiferromagnet in 82 of 96, made strong magnets' net moments 14% too large on average, and gave moments to 13 of 22 that have no magnetic order. Its competing phases and elements may have used any of our builds. Put on one zero, their energies agreed within 0.13 meV per atom in nine of ten, but about one magnetic run in fifty ended in another state."}, "notes": ["The moments are spins alone, and a site's is that within a sphere whose radius is about 0.4 of its atom's shortest bond.", "A label such as La2 counts that element's sites, in the structure's order.", "r²SCAN puts the magnetic metals Cr, Fe and Co too low in energy beside many of their compounds, so one that has been made can seem unstable, most of all where that element is among its competing phases.", "Plain r²SCAN's moments in the antiferromagnetic metals that we tested were about right where the measured ones are large, but 1 to 2 μB too high where those are about 2 μB or less. Plain r²SCAN also gives moments, small or large, to many metals that have no magnetic order."], "caution": "Some of these results are doubtful; see the notes after them.", "structure": {"cell": {"a": 7.911, "c": 13.351}, "sites": [["La", "4c", 0, 0, 0], ["La", "16l", 0.1614, 0.6614, 0.1363], ["Co", "8h", 0.3709, 0.8709, 0], ["Cu", "4a", 0, 0, 0.25]], "relaxed_in": "r²SCAN", "starting_structure": "a calculated one from the Alexandria database"}, "values": {"magnetic_order": "antiferromagnetic", "kind_of_order_is_decided_in_this_method": true, "net_moment_μB_per_formula_unit": 0.0, "site_moments_μB": {"La2": [0.22, -0.22, 0.03, -0.03], "Co": [0.97, -0.97]}, "list_of_orders": [{"order": "the ground state's order (spins opposed in none of the Co–Co pairs at 2.89 Å, half at 4.39 Å, all at 6.21 Å and none at 6.98 Å)", "energy_meV_per_magnetic_atom": -35}, {"order": "spins opposed in none of the Co–Co pairs at 2.89 Å, all at 4.39 Å, none at 6.21 Å and none at 6.98 Å", "energy_meV_per_magnetic_atom": -35}, {"order": "spins opposed in none of the Co–Co pairs at 2.89 Å, all at 4.39 Å, none at 6.21 Å and all at 6.98 Å", "energy_meV_per_magnetic_atom": -31}, {"order": "spins opposed in all of the Co–Co pairs at 2.89 Å, half at 4.39 Å, all at 6.21 Å and half at 6.98 Å (0.7 μB on Co)", "energy_meV_per_magnetic_atom": -4.7}, {"order": "parallel spins (0.6 μB on Co)", "energy_meV_per_magnetic_atom": 0}]}, "ground_state": {"method": "r²SCAN", "program": "dft", "energy_above_hull_meV_per_atom": 99}, "notes_on_the_results": {"notes": ["By their coarse meshes of k-points, the list's energies can be several meV off.", "Spins are parallel out to 2.89 Å, and opposed in half of the Co–Co pairs at 4.39 Å and in all at 6.21 Å. The spins form (110) layers 1.4 to 2.7 Å apart, three up and three down.", "This is the lowest state found from 18 collinear starts. The list's distances and energies, per Co, are from rougher runs with fewer k-points, on one structure close to the final one. With the two compared states relaxed and with the full k-points, this state lies 29 meV per Co below the state without moments. The list leaves out further states, from +1.8 up.", "In its magnetic order, a distortion strains the crystal by up to 1.3% and shifts atoms by up to 0.02 Å, which is averaged out in the structure that is given."]}}